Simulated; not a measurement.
{"formula": "Y3BiO3", "space_group": "C2/m", "property": "point defect", "of": {"defect": "O on Bi's site"}, "method": {"name": "r²SCAN supercell at one k-point, searched from several starting structures in PBEsol, corrected for its size, and set against HSE06's band edges", "program": "VASP 6.6.1, with our DFT code for the band edges and the permittivity, and pydefect 0.10.1 for the correction"}, "notes": ["Charges from +1 to −1 were calculated, in a supercell of 70 atoms whose images lie 11.7 Å apart. There, at one mean-value k-point, away from Γ, VASP relaxed ten defect structures with PBEsol, and then, with r²SCAN, the best at each charge that the defect held. A relaxation stops, often at its first step in the second functional, once it is predicted to gain under 4 meV more in the first or 8 meV in the second, and that gain is counted. One that runs out of steps may have up to 50 meV left. The size correction (after Kumagai and Oba) uses a static permittivity of 21 to 29 by axis.", "O₂ is taken as no richer than at 1000 K and 1 bar, and all else is at 0 K."], "caution": "Some of these results are doubtful; see the notes after them.", "values": {"host_band_gap_eV": 0.71, "stable_charges": [1, 0, -1], "transition_levels": [{"charges": "+1/0", "above_valence_band_eV": 0.15, "below_conduction_band_eV": 0.56}, {"charges": "0/-1", "above_valence_band_eV": 0.41, "below_conduction_band_eV": 0.3}], "formation_energy_with_fermi_level_at_valence_band_top_eV": {"+1": 0.96, "0": 1.11, "-1": 1.51}, "formation_energy_with_fermi_level_in_mid_gap_eV": 1.11, "growth_for_these_energies": {"favours_the_defect": "most", "chemical_potentials_from_elements_at_0_K_eV": {"O": -6.4, "Bi": -2.17}, "in_equilibrium_with": ["the phases into which the crystal would decompose, in its place", "solid YBi from the Materials Project", "solid Y₂O₃ from the Materials Project", "solid Y₅Bi₃ from the Materials Project"]}, "opposite_growth": {"chemical_potentials_from_elements_at_0_K_eV": {"O": -5.57, "Bi": -0.93}, "in_equilibrium_with": ["the phases into which the crystal would decompose, in its place", "solid Y₂O₃ from the Materials Project", "solid Y₂BiO₂ from the Materials Project"], "adds_to_formation_energy_eV": 0.41}, "unpaired_electrons": {"+1": 0, "0": 1, "-1": 0}, "capture_of_a_carrier": {"charge_before": -1, "captures": "hole", "zero_phonon_line_eV": 0.41, "relaxation_energy_eV": 0.33, "mean_phonon_energy_meV": 39, "huang_rhys_factor": 8.3, "classical_barrier_to_nonradiative_capture_eV": 0.0, "emission_peak_if_radiative_eV": null, "emission_width_at_300_K_eV": null}}, "structure": {"cell": {"a": 13.114, "b": 3.897, "c": 11.737, "beta": 118.43}, "sites": [["Y", "4i", 0.1221, 0, 0.4403], ["Y", "4i", 0.1291, 0, 0.9038], ["Y", "4i", 0.3459, 0, 0.795], ["Bi", "4i", 0.3815, 0, 0.3197], ["O", "4i", 0.0623, 0, 0.1911], ["O", "4i", 0.3108, 0, 0.5922], ["O", "4i", 0.3374, 0, 0.9857]], "relaxed_in": "r²SCAN", "starting_structure": "a guess, made by putting other elements into another crystal's structure, and relaxing or resizing it with learned potentials"}, "ground_state": {"method": "r²SCAN", "program": "our DFT code", "energy_above_hull_meV_per_atom": 36, "magnetic_order": "none"}, "notes_on_the_results": {"notes": ["Aligned by the mean electrostatic potential, HSE06's valence-band top lies 0.10 eV below r²SCAN's, and its conduction-band bottom 0.16 eV above r²SCAN's, whose gap is 0.45 eV with the supercell's settings. These values leave out spin–orbit coupling, which hardly changes the ground state's gap. Unless it is said below, a deep level stays put while those edges move, so its depth changes by that edge's shift.", "At a charge of +1, it has 5 Y at 2.34 to 2.73 Å and 6 O at 2.67 to 3.80 Å, where Bi had 8 Y at 3.22 to 3.44 Å, 10 O at 3.66 to 3.89 Å and 3 Bi at 3.89 Å (of which 4 Y are now 4.71 to 4.88 Å away, 3 Bi are now 4.18 to 5.48 Å away and 4 O are now 4.25 to 4.98 Å away), and lies 1.8 Å off the site. At a charge of 0, with one unpaired electron and 59% of the atoms' spin on five Y, it has 5 Y at 2.31 to 2.73 Å and 6 O at 2.63 to 3.79 Å, where Bi had 8 Y at 3.22 to 3.44 Å, 10 O at 3.66 to 3.89 Å and 3 Bi at 3.89 Å (of which 4 Y are now 4.74 to 4.93 Å away, 3 Bi are now 4.24 to 5.63 Å away and 4 O are now 4.44 to 5.19 Å away), and lies 1.9 Å off the site. At a charge of −1, it has 5 Y at 2.30 to 2.70 Å and 6 O at 2.61 to 3.80 Å, where Bi had 8 Y at 3.22 to 3.44 Å, 10 O at 3.66 to 3.89 Å and 3 Bi at 3.89 Å (of which 4 Y are now 4.75 to 4.95 Å away, 3 Bi are now 4.26 to 5.72 Å away and 4 O are now 4.51 to 5.28 Å away), and lies 2.0 Å off the site.", "These energies put the crystal 36 meV per atom above its competing phases of other formulas, so it is taken as level with them, which narrows the chemical potentials' range or fixes them.", "At a charge of −1 the defect can capture a hole from the valence-band top, which frees 0.41 eV. The atoms then move, by 1.9 amu^½ Å in mass-weighted distance, and give 0.33 eV to phonons, so the emission peaks at 0.08 eV. Of that relaxation, 0.13 eV is the correction for the cell's size, mostly for the ions' polarisation beyond it. The motion and its forces are only those within the cell. By the forces that set off that motion, the phonons' mean energy is 39 meV, and so the Huang–Rhys factor is 8.3. That makes the band 0.27 eV wide at half its height in the cold, and 0.33 eV at 300 K. The two states' parabolas cross 0.00 eV up, which is the classical barrier to capture without light. Any error in HSE06's gap passes into these energies. Stiff modes rule the phonons' mean energy, so the Huang–Rhys factor is a lower bound. By these energies so much of what the capture frees goes to phonons that it would hardly give light, so its peak and width are only for information. In our tests in GaN, this method's emission peaks were 0.15 to 0.9 eV too low.", "Not every starting structure settled in the search for a distortion that traps an electron at a charge of +1, so a lower state at a charge of 0 may have been missed.", "At a charge of −1 it has moved so far that it is really an interstitial beside a vacancy. Only the nearest neighbours are listed, so longer bonds may be left out.", "The remaining notes are on the crystal's structure and ground state.", "In r²SCAN, a gap as narrow as this crystal's is often half the real one, or less."], "on_the_method": {"known_error": "This sort of defect wasn't checked systematically, but donors' levels deeper than 0.1 eV were 0.4 eV from measured ones on average, and anion vacancies' 0.6 eV; formation energies were 0.5 eV off for Schottky and Frenkel pairs, nearly all in halides, and a like calculation of neutral oxygen vacancies was 0.8 eV off."}}, "run_times": {"this_property": ["Our DFT code, r²SCAN single point (14 atoms, 36 k-points): 9 s on 4 vCPUs (AMD EPYC).", "Our DFT code, HSE06 single point with band energies, 2 runs (14 atoms, 81 k-points): 3.1 min (bands at 3 k-points) and 4.1 min (bands at 1 k-point) on 16 vCPUs (AMD EPYC).", "Our DFT code, r²SCAN single point with band energies (14 atoms, 100 k-points, bands at 4 k-points): 19 s on 4 vCPUs (AMD EPYC).", "Our DFT code, r²SCAN DFPT Γ-point phonons, permittivity and Born charges with their ground state (14 atoms, 108 k-points, 192-point k-mesh for the density and further k-points of its own for the field's response): 4.4 min on 16 vCPUs (AMD EPYC).", "pydefect, finite-size charge corrections, 11 runs: 2 to 3 s each on 4 vCPUs, summing to 24 s.", "Its runs, timed or not, include those on the perfect crystal, and any on an element, but not those behind its hull of competing phases."]}}